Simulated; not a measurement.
{"formula": "Zr2Ni", "space_group": "C2/m", "property": "plasma frequency and Fermi velocity", "method": {"name": "r²SCAN", "program": "The DFT code and BoltzTraP2 26.3.1", "known_error": "In our tests on 28 metals, its plasma frequencies missed the measured ones by 13% in the median and were mostly too high, most of all in the magnets Fe and FeSn, at 1.7 and 2.6 times the measured."}, "notes": ["BoltzTraP2 interpolated the bands from 1326 irreducible k-points. The sums over the Fermi surface are at 300 K, without spin–orbit coupling. The plasma frequency is Drude's, unscreened. All electrons are taken to have one mean free path λ, which isn't calculated. Correlations that make electrons heavier are left out."], "caution": "The crystal's structure or ground state is in some doubt; see the notes after the results.", "values": {"plasma_frequency_eV": 3.15, "rms_fermi_velocity_1e5_m_per_s": 2.75, "resistivity_times_mean_free_path_1e-16_ohm_m2": 14.7, "lowest_plasma_frequency_eV": 2.6, "highest_plasma_frequency_eV": 3.67, "resistivity_times_mean_free_path_along_best_axis_1e-16_ohm_m2": 11.3, "resistivity_times_mean_free_path_along_worst_axis_1e-16_ohm_m2": 20.2}, "structure": {"cell": {"a": 10.496, "b": 3.256, "c": 7.935, "beta": 123.75}, "sites": [["Zr", "4i", 0.0759, 0, 0.3565], ["Zr", "4i", 0.3379, 0, 0.9313], ["Ni", "4i", 0.3643, 0, 0.345]], "relaxed_in": "r²SCAN", "starting_structure": "a calculated one from the Alexandria database"}, "ground_state": {"method": "r²SCAN", "program": "dft", "energy_above_hull_meV_per_atom": 16, "magnetic_order": "none"}, "notes_on_the_results": {"notes": ["The plasma frequency is 3.67 eV along b, 3.08 at 5° from a and 2.60 at 5° from the normal to the ab plane, with a root mean square of 3.15. On their own k-mesh, these sums have 0.94 states per eV and atom at the Fermi level.", "The resistivity times λ is 11.3 × 10⁻¹⁶ Ω m² along b, 15.1 at 10° from a and 20.2 at 10° from the normal to the ab plane, with a harmonic mean of 14.7.", "The remaining notes are on the crystal's structure and ground state.", "Another structure of this formula, a measured one (COD 1539772) in space group I4/mcm, lies 16 meV per atom below the crystal."]}, "run_times": {"this_property": ["r²SCAN single point with band energies (6 atoms, 400 k-points, bands at 205 k-points): 22 s on 4 vCPUs (Intel Xeon).", "r²SCAN single point with band energies, 4 runs (6 atoms, 400 k-points): from 7 s (bands at 320 k-points) to 17 s (bands at 1,326 k-points) on 16 vCPUs, summing to 49 s.", "BoltzTraP2, band interpolation and Boltzmann transport, 3 runs (6 atoms, 8 bands): from 4 s (205 irreducible k-points) to 11 s (1,326 irreducible k-points) on 4 vCPUs (AMD EPYC), summing to 20 s.", "Together these used 16 vCPU-minutes."]}}